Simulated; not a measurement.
{"material": "amorphous Ge₇Se₅₅Te₃₈", "nominal_atomic_percent": {"Ge": 7.0, "Se": 55.0, "Te": 38.0}, "how_its_cells_were_made": "A learned potential (a NEP) cooled 6 melts of about 100 atoms (starting temperature 1200 K) at 0.7 K/ps, under 0.3 GPa, and another, PET-MAD, annealed them. VASP, in r²SCAN+rVV10 without spin, then relaxed each glass's atoms and volume at 0 K. The melts were cooled under a load, which was chosen to bring six trial glasses near their measured densities. So fast a quench leaves more disorder than a real glass has, and the composition may really crystallise or unmix.", "cells": 6, "density": {"method": "The volume that VASP's r²SCAN+rVV10 gave after the learned potential's quench.", "known_error": "It was about 4% under the measured density in 32 chalcogenide glasses and films.", "g_per_cm3": 4.92}, "thermal_conductivity": {"method": "Calculated by the harmonic theory of Allen and Feldman, in r²SCAN+rVV10 without spin, by our plane-wave PAW DFT code. That relaxed each cell's atoms again at its volume, to 0.003 eV/Å, and found its force constants by perturbation theory, at 300 eV and Γ. They were interpolated to 4×4×4 wavevectors, with the long-ranged forces of the Born charges. Those forces are left out in cell 5, where the filled and empty levels at that k-point, which may be a defect's, lie within 0.5 eV, and the levels there are smeared by 0.05 eV. A mode's diffusivity sums its couplings to the others by the heat flux, and we gave that sum's delta function a Gaussian's standard deviation of 0.3 to 0.31 meV, which is four spacings of the lower half of the modes. The modes have Bose–Einstein statistics, and the structure is frozen at every temperature. Anharmonicity, the long free paths of sound waves, any electrons' heat and a film's interfaces are left out.", "known_error": "It usually reads low, and it failed its check on changes. For about 35 chalcogenide glasses and films at room temperature, it gave a median of about 0.75 of the measured value, and 0.6 to 1.15 for eight in ten. Most bulk selenides read about 0.7, as did Ge₂Sb₂Te₅, the best-measured film, while one laboratory's films and two Te-rich glasses mostly read high. It followed the changes among bulk Ge–Ga–Se glasses, but among like tellurides it did worse than assuming none. Other temperatures are unchecked, and many such glasses soften or crystallise below 600 K.", "numerical_tests": "In tests on about ten chalcogenide cells, another k-point moved the value at 300 K by up to 4%, and the recommended 500 eV by about 1% at most. Leaving out the Born charges' forces lowered it by 2 to 6%. VASP's force constants, with our own sum, gave 7% more in one cell. Twice the atoms moved GeSe₂'s by −1 ± 3%.", "at_300_k_w_per_m_k": 0.132, "its_standard_error_over_the_cells": 0.002, "by_cell_at_300_k_w_per_m_k": {"1": 0.127, "2": 0.127, "3": 0.13, "4": 0.13, "5": 0.135, "6": 0.142}, "thermal_diffusivity_at_300_k_mm2_per_s": 0.108, "by_temperature_w_per_m_k": {"100 K": 0.124, "150 K": 0.129, "200 K": 0.13, "250 K": 0.131, "300 K": 0.132, "400 K": 0.132, "500 K": 0.133, "600 K": 0.133}}, "minimum_thermal_conductivity": {"method": "Cahill and Pohl's formula, for comparison, with the speeds of sound from Voigt's averages of VASP's r²SCAN+rVV10 elastic constants. For those a learned potential proposed how the ions follow a strain.", "known_error": "It reads high. For about 35 chalcogenides, the value at 300 K was a median 1.3 times the measured one, and 1.1 to 2.1 for eight in ten. Such cells' Young's moduli average about 14% under the measured ones, so the speeds are probably a little low.", "longitudinal_and_transverse_speeds_km_per_s": [2.07, 1.12], "at_300_k_w_per_m_k": 0.23, "at_high_temperature_w_per_m_k": 0.23}, "thermodynamics": {"method": "Our harmonic sums over the same r²SCAN+rVV10 modes of our DFT code, at constant volume.", "known_error": "They weren't checked against measurements. They leave out anharmonicity, expansion, the glass transition and the configurational entropy.", "heat_capacity_j_per_g_k": {"100 K": 0.198, "150 K": 0.225, "200 K": 0.238, "250 K": 0.244, "300 K": 0.248, "400 K": 0.252, "500 K": 0.254, "600 K": 0.255}, "vibrational_entropy_at_300_k_j_per_k_and_mole_of_atoms": 46.4, "zero_point_energy_mev_per_atom": 21.7}, "vibrations": {"method": "Our sums over the same harmonic r²SCAN+rVV10 modes and Allen–Feldman diffusivities of our DFT code, with the cells pooled. A participation ratio is 1 where all atoms share a mode's energy equally.", "known_error": "They weren't checked against measurements. In four cells of various glasses, VASP's wavenumbers agreed within about 5 cm⁻¹ (root mean square). So small a cell describes the lowest band poorly, and overstates a localised mode's participation ratio.", "columns": ["per cent of the modes", "their mean diffusivity in mm²/s", "per cent of the conductivity at 300 K", "their mean participation ratio at Γ", "per cent of the infrared intensity at Γ, by the Born charges of cells 1, 2, 3, 4 and 6"], "by_wavenumber_per_cm": {"0 to 20": [3.8, 0.385, 13.9, 0.4, 0.6], "20 to 40": [11.9, 0.251, 28.6, 0.47, 3.6], "40 to 60": [13.7, 0.181, 23.7, 0.46, 6.4], "60 to 80": [12.9, 0.128, 15.7, 0.43, 8.0], "80 to 100": [11.3, 0.089, 9.5, 0.38, 8.4], "100 to 120": [8.8, 0.053, 4.4, 0.27, 8.3], "120 to 140": [3.6, 0.019, 0.6, 0.1, 5.7], "140 to 160": [3.8, 0.018, 0.6, 0.09, 7.4], "160 to 180": [4.2, 0.018, 0.7, 0.08, 9.4], "180 to 200": [6.6, 0.016, 1.0, 0.1, 8.2], "200 to 220": [6.5, 0.011, 0.7, 0.07, 6.2], "220 to 240": [3.6, 0.005, 0.2, 0.05, 4.3], "240 to 260": [3.8, 0.006, 0.2, 0.05, 7.8], "260 to 280": [3.1, 0.008, 0.2, 0.06, 9.2], "280 to 300": [1.8, 0.004, 0.1, 0.05, 5.1], "300 to 320": [0.7, 0.001, 0.0, 0.04, 1.2]}}, "dielectric_response": {"method": "Perturbation theory in r²SCAN+rVV10 by our DFT code, on one shifted k-point, with the ions' part from the harmonic modes at Γ. One soft mode can dominate that part in a cell, so these are medians over cells 1, 2, 3, 4 and 6.", "known_error": "These weren't checked against measurements, and defect levels in a quenched cell's gap can inflate them. In 99 chalcogenide cells the electronic constant was a median 6% above that of a method in VASP, and the static one 9%. In cells 1, 2, 3, 4 and 6, the program warned that the k-points may be too few for this response.", "electronic_dielectric_constant": 11.8, "static_dielectric_constant": 22.0, "mean_born_charges_e": {"Ge": 2.53, "Se": -0.78, "Te": 0.66}}, "run_times": ["r²SCAN+rVV10 relaxation, perturbation theory with a field and Allen–Feldman sums in our DFT code, 5 runs (100 atoms): 2,921 to 3,281 s each on 16 vCPUs (AMD EPYC).", "r²SCAN+rVV10 relaxation, perturbation theory and Allen–Feldman sums in our DFT code (100 atoms): 2,794 s on 16 vCPUs (AMD EPYC)."]}